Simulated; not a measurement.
{"series": "Capture at the levels of N_O–Zn_Al in α-Al₂O₃", "what_changes": "the charge", "about": "These values are gathered from the members' own records, and the series may have further members that aren't given here. A pair of members is compared in the methods that have both. The methods disagree on it if two put it in opposite orders, each by more than any stated margin, and it's otherwise too close to tell if one is within that margin. Signs are counted likewise. A percentage is null where the mean size is within the margin. Agreement between methods doesn't show that they're right.", "quantities": [{"quantity": "the level above the valence band, in eV", "methods_and_checks": ["DFT, in supercells of 120 to 224 sites, with the screened hybrid HSE06, r²SCAN with 1/ε∞ of exact exchange (DD-r²SCAN), the middle-range hybrid HISS and plain r²SCAN. Each has its own band edges and its own curves, along the line between the two charges' minima. A small v is a vacancy. HSE06's levels passed their lab check, missing 55 measured ones, mostly in Si, Ge and GaN, by 0.13 eV on average (10% of the gap), while HISS's and r²SCAN's failed it. HSE06's differences within a host missed by 0.14 eV, nearly their own mean size, its only three in oxides were about 0.4 eV too shallow, and no gate oxide or silicon nitride was checked."], "members": [{"member": "(+1/0)", "note": "+1 is never the stable charge. Its own record has further notes.", "HSE06": 1.55, "DD-r²SCAN": 2.34, "HISS": 2.07, "r²SCAN": 0.46}, {"member": "(0/-1)", "HSE06": 2.04, "DD-r²SCAN": 3.1, "HISS": 2.63, "r²SCAN": 1.37}], "agreement": {"margin": 0.03, "all methods": {"on_each_member's_sign": {"agree": 2, "disagree": 0}, "on_each_pair's_order": {"disagree": 0}}, "DD-r²SCAN against HSE06": {"on_each_member's_sign": {"agree": 2, "disagree": 0}, "on_each_pair's_order": {"disagree": 0}, "mean_difference": 0.925, "mean_absolute_difference_as_percent_of_the_mean_size": 51.5, "mean_absolute_difference_in_changes_between_members_as_percent_of_their_mean_size": 55.1}, "HISS against HSE06": {"on_each_member's_sign": {"agree": 2, "disagree": 0}, "on_each_pair's_order": {"disagree": 0}, "mean_difference": 0.555, "mean_absolute_difference_as_percent_of_the_mean_size": 30.9, "mean_absolute_difference_in_changes_between_members_as_percent_of_their_mean_size": 14.3}, "r²SCAN against HSE06": {"on_each_member's_sign": {"agree": 2, "disagree": 0}, "on_each_pair's_order": {"disagree": 0}, "mean_difference": -0.88, "mean_absolute_difference_as_percent_of_the_mean_size": 49.0, "mean_absolute_difference_in_changes_between_members_as_percent_of_their_mean_size": 85.7}}}, {"quantity": "the mean of the two charges' relaxation energies, in eV", "methods_and_checks": ["DFT, in supercells of 120 to 224 sites, with the screened hybrid HSE06, r²SCAN with 1/ε∞ of exact exchange (DD-r²SCAN), the middle-range hybrid HISS and plain r²SCAN. Each has its own band edges and its own curves, along the line between the two charges' minima. A small v is a vacancy. These missed their lab check: 20 in HSE06, mostly in GaN, were too large by 0.17 eV on average (53% of their mean), as an offset and not a factor, though changes within a host were good to 28%."], "members": [{"member": "(+1/0)", "note": "+1 is never the stable charge. Its own record has further notes. HSE06's and r²SCAN's rest on an extended curve.", "HISS": 4.39}, {"member": "(0/-1)", "HSE06": 1.4, "DD-r²SCAN": 1.63, "HISS": 1.65, "r²SCAN": 1.14}]}, {"quantity": "the classical barrier to capturing a hole, in eV, where the level is in the gap and the curves give one under 2.5", "methods_and_checks": ["DFT, in supercells of 120 to 224 sites, with the screened hybrid HSE06, r²SCAN with 1/ε∞ of exact exchange (DD-r²SCAN), the middle-range hybrid HISS and plain r²SCAN. Each has its own band edges and its own curves, along the line between the two charges' minima. A small v is a vacancy. These missed their lab check: half of 16 in HSE06 were 0.12 to 2.3 eV where the measured activation energy is under 0.09, so a high one doesn't show that the real capture is slow."], "members": [{"member": "(+1/0)", "note": "+1 is never the stable charge. Its own record has further notes. HSE06's is not found, as the level stops moving. HISS's and r²SCAN's rest on an extended curve."}, {"member": "(0/-1)", "note": "DD-r²SCAN's and r²SCAN's rest on an extended curve.", "r²SCAN": 0.05}]}]}